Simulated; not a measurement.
{"material": "amorphous W₇₁Zr₂₉", "family": "amorphous metals", "design": {"base": "W", "second": "Zr", "second_percent": 29, "third": null, "third_percent": 0, "fourth": null, "fourth_percent": 0}, "nominal_atomic_percent": {"W": 71.0, "Zr": 29.0}, "method": "One cell of this glass, which learned potentials quenched from the melt and DFT then relaxed. One cell's values scatter about the glass's. So fast a quench leaves more disorder than a real glass has, and the composition may really crystallise or unmix. VASP then calculated the cells in r²SCAN at one k-point, without spin. A cell counts as relaxed if no force is over 0.15 eV/Å. For the moduli, our DFT code relaxed the atoms of this cell further, to a tolerance of 0.01 eV/Å, in r²SCAN at one k-point, at VASP's volume and with spin treated as in VASP. No atom moved by more than 0.01 Å. Our DFT code then relaxed the atoms again under each of six strains, at ±1%. A cell gives no moduli if an atom then moves by over 0.15 Å. One k-point is coarse for a metal, so a finer mesh could move the moduli either way. The moduli are Voigt's averages, an upper bound. Neighbours are counted within the mean of their solid-angle shells, and their means are over the atoms. The mean bond length averages each kind of bond's median. The formation energy is from the elements' crystals and molecules, whose runs had their own cutoff and k-meshes, with no correction.", "check_against_measurements": {"summary": "Against measurements on amorphous metals, this method's mean error, and its root-mean-square error in a change, were: density 3% high and 9% (31 cases); Young's modulus 9% low and 17% (58 cases, and 2 with no value). Over amorphous materials of all sorts, they were 1% high and 2% for 50 bond lengths, and 1% high and 13% for 53 coordination numbers. No formation energy or thermal conductivity was compared. Magnetisations were compared almost only for alloys rich in Fe, Co and Ni. The spins start parallel, so a dilute alloy can keep a moment here and really be no ferromagnet, as Co₄₅Y₅₅ did, with 0.12 T. Moduli for which DFT relaxed the atoms under strain, as here, weren't compared with measurements. In those that were, a learned potential proposed how the atoms shift, which relaxes them less fully, and so gives stiffer values. So this record's method is probably further below measured moduli, on average, than that comparison shows.", "properties": {"density": {"bar": "missed, with an error in a change of 9%, against a bar of 5.5% and 80% for predicting no change", "least_change_taken_as_resolved": "10%"}, "Young's modulus": {"bar": "unchecked", "least_change_taken_as_resolved": "22%"}}}, "atoms_in_the_cell": {"W": 71, "Zr": 29}, "density_g_per_cm3": 14.287, "youngs_modulus_gpa": 136.327, "mean_coordination": 12.76, "mean_bond_length_angstrom": 2.99, "formation_energy_ev_per_atom": 0.276, "bulk_modulus_gpa": 198.055, "shear_modulus_gpa": 49.206, "failures": [], "structure_from_the_learned_potential": {"cubic_cell_side_angstrom": 12.207, "positions_angstrom": {"W": [[9.624, 5.033, 4.128], [5.737, 2.58, 2.749], [2.909, 11.593, 0.462], [0.311, 3.179, 4.173], [11.669, 2.412, 1.79], [7.449, 1.702, 0.631], [3.032, 6.366, 5.597], [3.694, 8.839, 9.257], [1.393, 0.648, 8.481], [5.21, 5.216, 11.052], [4.086, 3.272, 6.884], [9.3, 1.886, 7.311], [3.767, 7.235, 11.38], [8.656, 3.143, 2.506], [1.619, 3.915, 6.305], [9.928, 2.358, 4.616], [9.371, 8.311, 10.036], [10.694, 1.088, 11.901], [0.345, 12.096, 1.408], [7.677, 11.36, 0.56], [3.733, 9.109, 4.843], [7.778, 10.361, 10.236], [0.62, 6.266, 7.102], [11.227, 2.149, 9.509], [0.73, 9.554, 1.256], [6.771, 5.094, 3.463], [4.672, 0.672, 7.598], [8.251, 4.461, 6.355], [5.213, 0.172, 1.539], [6.652, 2.51, 8.076], [0.005, 4.382, 11.568], [5.657, 5.073, 6.024], [6.792, 3.221, 10.628], [1.538, 4.155, 1.74], [2.227, 7.129, 3.246], [11.865, 1.52, 6.707], [8.896, 3.909, 9.037], [8.735, 5.941, 1.527], [8.002, 5.923, 10.967], [1.183, 10.085, 8.862], [11.367, 8.428, 7.823], [10.287, 6.854, 5.884], [3.416, 10.721, 7.046], [2.133, 8.364, 7.118], [0.308, 5.737, 4.355], [5.656, 10.36, 8.6], [11.843, 8.869, 10.743], [2.22, 9.352, 11.351], [7.625, 6.998, 5.787], [10.834, 5.633, 9.62], [8.77, 6.504, 8.185], [11.445, 10.403, 3.377], [3.241, 11.681, 9.865], [6.357, 5.195, 8.546], [9.863, 0.41, 2.259], [7.409, 0.298, 3.21], [12.171, 0.627, 3.998], [0.448, 11.555, 10.979], [6.378, 7.723, 9.947], [5.223, 7.197, 4.006], [8.181, 8.627, 0.535], [11.178, 4.981, 1.924], [9.888, 9.278, 5.434], [6.787, 4.28, 0.849], [2.56, 4.712, 11.352], [3.466, 8.649, 1.603], [0.516, 8.32, 4.937], [8.787, 10.183, 2.923], [10.576, 6.854, 12.004], [8.252, 9.119, 7.716], [7.909, 7.731, 3.358]], "Zr": [[10.758, 7.775, 2.677], [3.58, 5.82, 8.508], [9.606, 11.925, 5.303], [1.132, 3.788, 8.955], [4.42, 2.6, 0.291], [4.87, 0.115, 4.585], [2.307, 1.175, 5.683], [1.202, 6.969, 9.798], [10.972, 4.252, 6.866], [0.41, 10.869, 6.188], [8.629, 1.056, 10.112], [2.52, 1.586, 2.51], [5.82, 0.415, 10.546], [7.468, 11.978, 7.535], [6.825, 9.851, 5.289], [6.964, 2.275, 5.25], [1.521, 1.866, 11.526], [6.098, 7.143, 0.981], [4.043, 5.45, 1.65], [5.262, 7.918, 7.063], [3.488, 4.009, 4.158], [3.993, 2.768, 9.552], [10.279, 10.316, 0.194], [1.17, 6.851, 0.688], [5.799, 9.871, 2.581], [5.17, 9.863, 11.699], [2.27, 10.858, 3.381], [10.535, 11.195, 8.709], [9.548, 3.715, 11.863]]}}, "structure_relaxed_by_dft": {"cubic_cell_side_angstrom": 12.219, "positions_angstrom": {"W": [[9.642, 5.1, 4.142], [5.718, 2.61, 2.792], [2.897, 11.683, 0.447], [0.321, 3.175, 4.168], [11.627, 2.432, 1.805], [7.441, 1.701, 0.661], [3.043, 6.431, 5.563], [3.715, 8.829, 9.242], [1.408, 0.662, 8.524], [5.216, 5.234, 11.075], [4.165, 3.218, 6.81], [9.331, 1.861, 7.336], [3.75, 7.269, 11.393], [8.563, 3.191, 2.553], [1.648, 3.9, 6.287], [9.968, 2.396, 4.572], [9.385, 8.295, 10.005], [10.717, 1.057, 11.945], [0.349, 12.136, 1.413], [7.682, 11.337, 0.596], [3.767, 9.141, 4.837], [7.815, 10.356, 10.307], [0.658, 6.272, 7.068], [11.266, 2.091, 9.514], [0.762, 9.593, 1.261], [6.787, 5.146, 3.492], [4.76, 0.602, 7.649], [8.206, 4.45, 6.322], [5.219, 0.144, 1.529], [6.69, 2.466, 8.104], [12.216, 4.409, 11.55], [5.643, 5.083, 5.989], [6.789, 3.222, 10.636], [1.514, 4.123, 1.674], [2.141, 7.147, 3.24], [11.885, 1.51, 6.717], [8.909, 3.91, 9.029], [8.736, 5.94, 1.518], [7.996, 5.938, 10.987], [1.192, 10.085, 8.864], [11.383, 8.464, 7.883], [10.373, 6.831, 6.014], [3.41, 10.703, 7.044], [2.123, 8.401, 7.123], [0.251, 5.717, 4.403], [5.682, 10.361, 8.592], [11.857, 8.878, 10.742], [2.214, 9.378, 11.349], [7.72, 7.043, 5.732], [10.819, 5.638, 9.544], [8.634, 6.48, 8.208], [11.468, 10.422, 3.388], [3.281, 11.709, 9.905], [6.323, 5.129, 8.545], [9.892, 0.372, 2.285], [7.394, 0.29, 3.199], [12.201, 0.644, 3.989], [0.448, 11.589, 10.962], [6.285, 7.702, 9.932], [5.246, 7.229, 4.011], [8.194, 8.653, 0.553], [11.19, 5.021, 1.949], [9.966, 9.264, 5.461], [6.761, 4.3, 0.865], [2.57, 4.718, 11.328], [3.389, 8.726, 1.594], [0.507, 8.367, 4.956], [8.821, 10.189, 2.96], [10.57, 6.746, 11.93], [8.211, 9.117, 7.719], [7.887, 7.75, 3.33]], "Zr": [[10.769, 7.783, 2.649], [3.59, 5.798, 8.497], [9.648, 11.946, 5.344], [1.137, 3.776, 8.912], [4.427, 2.566, 0.262], [4.868, 0.099, 4.602], [2.353, 1.159, 5.736], [1.186, 6.954, 9.81], [10.986, 4.198, 6.845], [0.415, 10.931, 6.225], [8.658, 1.053, 10.18], [2.529, 1.613, 2.494], [5.843, 0.423, 10.553], [7.563, 11.96, 7.638], [6.846, 9.923, 5.329], [6.995, 2.2, 5.297], [1.497, 1.894, 11.505], [6.059, 7.198, 0.992], [4.001, 5.474, 1.681], [5.324, 7.869, 7.058], [3.444, 4.058, 4.144], [3.99, 2.755, 9.509], [10.329, 10.322, 0.246], [1.14, 6.851, 0.667], [5.806, 9.902, 2.61], [5.188, 9.912, 11.677], [2.29, 10.877, 3.397], [10.554, 11.26, 8.717], [9.536, 3.679, 11.876]]}}, "run_times": ["tight r²SCAN relaxation in our DFT code, 6 runs (100 atoms): 28 to 61 s each on 16 vCPUs (AMD EPYC, Intel Xeon).", "r²SCAN relaxations in our DFT code at a strain of each sign, 22 runs (100 atoms): 57 to 226 s each on 16 vCPUs (AMD EPYC, Intel Xeon)."]}